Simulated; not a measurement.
{"material": "amorphous Ga₀.₇Ba₀.₃O₁.₃₅ on GaN", "family": "amorphous insulators on GaN and silicon carbide", "design": {"channel": "GaN", "host": "Ga", "guest": "Ba", "share": 0.3, "nitrogen": 0}, "what": "one cell of amorphous Ga₀.₇Ba₀.₃O₁.₃₅", "formula": "Ba14Ga34O65", "method": "Quenched from the melt with the learned potential PET-MAD, which also gave the vibrations, and relaxed with its cell in r²SCAN (our DFT code). The gap with vibrations is from one snapshot, so its difference from the gap at rest is noisy. A gap is at Γ. It passes over one filled level for every 20 anions, and up to as many empty ones that are spread over fewer than ten atoms. The optical permittivity is from r²SCAN in VASP.", "check_against_measurements": {"summary": "Barriers for holes were compared with 18 photoemission values from three groups, mostly of simple oxides on GaN. A change of insulator within one group's values was 0.63 eV off, against 1.03 eV for predicting no change, but among the metal oxides alone it was hardly better than predicting no change. Barriers for electrons failed the same check (1.6 eV off, no better than no change), and oxynitrides, the interface's own dipole and the other properties are unchecked.", "properties": {"barrier for holes": {"bar": "missed, with an error in a change of 0.63 eV, where 0.5 was allowed and predicting no change gives 1.03", "least_change_taken_as_resolved": "0.65 eV"}}, "failed": {"barrier for electrons": "an error in a change of 1.63 eV, against a bar of 0.50 and 1.60 for predicting no change"}}, "known_limit": "Against 12 measured cases on GaN and SiC, ten of this method's conduction edges were within about 0.8 eV, as often high as low. MgO's was about 3 eV too low, and that of an oxide of Al and Ti 1.5 eV too high. So a change in the barrier for electrons between insulators was no better than predicting none.", "caveats": ["By our own rule, a cell is partly crystallised if its cations' strongest Bragg peak is over half a perfect crystal's. Glassy ones have 0.15 to 0.4 of it, and some lie between.", "The hybrid's gaps of these glasses can miss those of real films by about 2 eV either way. Silica's is 9.9 eV against a measured 8.9 (Afanas'ev and Stesmans, 2000), and MgO's barriers on GaN are 2.3 eV for holes and 0.1 for electrons, against a measured 1.2 and 2.8 (Supardan and colleagues, 2019)."], "quench_ps": 13.8, "partly_crystallised": false, "density_g_cm3": 4.827, "optical_permittivity_zz": 3.107, "gap_ev": {"r2scan": 2.826, "hse06": 3.877, "dielectric_dependent_pbe0": 5.292, "dielectric_dependent_pbe0_with_vibrations": 4.992}, "cations": {"Ba": {"anions_around": 6.0, "median_bond_angstrom": 2.715}, "Ga": {"anions_around": 4.059, "median_bond_angstrom": 1.854}}, "largest_force_left_ev_angstrom": 0.025, "structure_from_learned_potential": {"lattice_angstrom": [[12.315, 0.0, 0.0], [0.0, 12.315, 0.0], [0.0, 0.0, 12.315]], "sites_fractional": [["Ba", 0.3765, 0.3424, 0.5873], ["O", 0.0091, 0.884, 0.2572], ["O", 0.9447, 0.045, 0.1094], ["O", 0.1847, 0.8056, 0.8171], ["O", 0.4097, 0.4651, 0.7503], ["Ba", 0.1768, 0.8324, 0.3886], ["Ba", 0.5761, 0.5916, 0.6941], ["O", 0.3188, 0.841, 0.2291], ["O", 0.4936, 0.2587, 0.311], ["O", 0.8714, 0.5541, 0.4221], ["O", 0.5494, 0.0298, 0.2994], ["Ga", 0.9683, 0.3424, 0.8782], ["Ga", 0.5682, 0.036, 0.8372], ["O", 0.0272, 0.1067, 0.7089], ["O", 0.6828, 0.6338, 0.5183], ["O", 0.1515, 0.2354, 0.5046], ["Ga", 0.5453, 0.7002, 0.2243], ["Ga", 0.3129, 0.1275, 0.8413], ["O", 0.0509, 0.6001, 0.7363], ["Ba", 0.8291, 0.8905, 0.9545], ["O", 0.4528, 0.4746, 0.4158], ["O", 0.7996, 0.2171, 0.0526], ["Ba", 0.2331, 0.3699, 0.9745], ["Ga", 0.4907, 0.8944, 0.0418], ["Ga", 0.345, 0.0268, 0.5152], ["Ga", 0.0913, 0.3701, 0.4928], ["O", 0.2725, 0.642, 0.4157], ["O", 0.0904, 0.3688, 0.8044], ["O", 0.9168, 0.4713, 0.9431], ["O", 0.3735, 0.2189, 0.942], ["O", 0.8239, 0.3183, 0.833], ["Ga", 0.0933, 0.3863, 0.2092], ["Ga", 0.9693, 0.7609, 0.1796], ["O", 0.0655, 0.6527, 0.4977], ["O", 0.9832, 0.4024, 0.5899], ["O", 0.1471, 0.8825, 0.0633], ["Ga", 0.5593, 0.5102, 0.0556], ["Ba", 0.2523, 0.6678, 0.101], ["Ga", 0.01, 0.5803, 0.3768], ["Ga", 0.7526, 0.6649, 0.1519], ["O", 0.0901, 0.4894, 0.1001], ["O", 0.4735, 0.679, 0.8417], ["O", 0.5911, 0.2807, 0.6494], ["Ga", 0.5393, 0.4024, 0.3175], ["Ba", 0.8924, 0.6803, 0.6226], ["O", 0.2624, 0.1977, 0.717], ["O", 0.6843, 0.6606, 0.2869], ["Ba", 0.7831, 0.3684, 0.5798], ["Ga", 0.2844, 0.9363, 0.1153], ["Ga", 0.0663, 0.9783, 0.1578], ["Ga", 0.6568, 0.1545, 0.6113], ["O", 0.0709, 0.4363, 0.3573], ["Ga", 0.7741, 0.1936, 0.9071], ["O", 0.6632, 0.4501, 0.9586], ["O", 0.7729, 0.5333, 0.7413], ["Ga", 0.1551, 0.1424, 0.6293], ["Ga", 0.1432, 0.9018, 0.9146], ["Ba", 0.3857, 0.8348, 0.7571], ["O", 0.6652, 0.1359, 0.4634], ["Ga", 0.9449, 0.1897, 0.0856], ["O", 0.9813, 0.286, 0.1916], ["O", 0.3557, 0.8506, 0.9991], ["O", 0.5808, 0.8019, 0.6327], ["O", 0.4277, 0.4876, 0.9905], ["O", 0.0468, 0.6635, 0.2618], ["O", 0.6798, 0.4243, 0.3769], ["O", 0.2641, 0.6745, 0.6586], ["O", 0.6264, 0.0274, 0.6935], ["O", 0.6307, 0.1558, 0.9025], ["O", 0.1946, 0.0397, 0.1967], ["O", 0.5962, 0.9307, 0.9426], ["O", 0.4195, 0.0105, 0.1267], ["O", 0.5469, 0.8436, 0.1793], ["O", 0.8201, 0.7973, 0.1567], ["Ga", 0.5362, 0.1426, 0.396], ["Ga", 0.443, 0.9228, 0.2754], ["O", 0.2417, 0.5837, 0.8936], ["Ga", 0.0761, 0.4616, 0.6922], ["Ga", 0.972, 0.5638, 0.0518], ["Ga", 0.178, 0.663, 0.7832], ["O", 0.8593, 0.0855, 0.8518], ["O", 0.1876, 0.4605, 0.5788], ["Ga", 0.7269, 0.5657, 0.3947], ["Ga", 0.7805, 0.4679, 0.8714], ["O", 0.5722, 0.4114, 0.1694], ["O", 0.0055, 0.9472, 0.889], ["O", 0.2105, 0.0149, 0.5661], ["O", 0.8506, 0.5571, 0.1422], ["O", 0.2258, 0.3301, 0.1871], ["O", 0.019, 0.2181, 0.9524], ["O", 0.8069, 0.1622, 0.6273], ["Ba", 0.2627, 0.1908, 0.3142], ["Ga", 0.3881, 0.5629, 0.8626], ["O", 0.1888, 0.0511, 0.8893], ["O", 0.9942, 0.71, 0.0379], ["Ga", 0.4054, 0.6074, 0.3691], ["O", 0.8295, 0.9136, 0.684], ["Ba", 0.785, 0.3738, 0.1946], ["O", 0.3737, 0.9277, 0.4155], ["Ga", 0.8764, 0.0583, 0.7021], ["Ba", 0.5263, 0.327, 0.8424], ["Ga", 0.2037, 0.6089, 0.5424], ["Ba", 0.7514, 0.9622, 0.3035], ["O", 0.6166, 0.6475, 0.0878], ["O", 0.4257, 0.0383, 0.8004], ["O", 0.7072, 0.8729, 0.477], ["O", 0.5029, 0.7303, 0.3838], ["Ba", 0.5127, 0.1912, 0.1016], ["Ga", 0.0373, 0.0909, 0.8624], ["O", 0.4275, 0.6105, 0.2199], ["Ga", 0.6908, 0.9072, 0.6255], ["Ga", 0.6063, 0.7599, 0.4865], ["O", 0.4196, 0.1484, 0.4942]]}, "structure_after_r2scan": {"lattice_angstrom": [[12.242, -0.406, 0.136], [-0.406, 12.757, 0.09], [0.136, 0.09, 11.763]], "sites_fractional": [["Ba", 0.3681, 0.353, 0.5714], ["O", 0.0004, 0.8703, 0.2667], ["O", 0.9531, 0.0474, 0.1441], ["O", 0.1899, 0.8063, 0.8283], ["O", 0.4119, 0.4632, 0.7392], ["Ba", 0.1612, 0.8364, 0.4137], ["Ba", 0.5828, 0.5862, 0.6776], ["O", 0.3296, 0.8617, 0.2849], ["O", 0.469, 0.2835, 0.3405], ["O", 0.8781, 0.5682, 0.412], ["O", 0.4747, 0.0445, 0.327], ["Ga", 0.9652, 0.3211, 0.8803], ["Ga", 0.5429, 0.0447, 0.8104], ["O", 0.0178, 0.1148, 0.7194], ["O", 0.697, 0.6564, 0.5004], ["O", 0.136, 0.2528, 0.51], ["Ga", 0.5759, 0.7147, 0.1714], ["Ga", 0.2932, 0.123, 0.845], ["O", 0.0495, 0.5966, 0.7535], ["Ba", 0.7817, 0.874, 0.9088], ["O", 0.465, 0.5135, 0.4189], ["O", 0.7835, 0.189, 0.067], ["Ba", 0.2349, 0.359, 0.9807], ["Ga", 0.4955, 0.8968, 0.0279], ["Ga", 0.3492, 0.0419, 0.5964], ["Ga", 0.0851, 0.3829, 0.4988], ["O", 0.2845, 0.656, 0.4096], ["O", 0.0918, 0.3636, 0.8098], ["O", 0.9151, 0.4449, 0.9472], ["O", 0.3658, 0.2066, 0.9447], ["O", 0.8193, 0.2979, 0.8351], ["Ga", 0.086, 0.3684, 0.219], ["Ga", 0.0078, 0.7601, 0.1401], ["O", 0.0757, 0.6492, 0.4945], ["O", 0.9783, 0.4197, 0.6003], ["O", 0.1188, 0.8642, 0.0761], ["Ga", 0.5649, 0.5009, 0.0445], ["Ba", 0.253, 0.6552, 0.1087], ["Ga", 0.0207, 0.5857, 0.3619], ["Ga", 0.7815, 0.6569, 0.126], ["O", 0.0963, 0.4675, 0.1032], ["O", 0.486, 0.6676, 0.8349], ["O", 0.6027, 0.2885, 0.6451], ["Ga", 0.533, 0.4207, 0.3249], ["Ba", 0.9002, 0.6558, 0.6206], ["O", 0.2516, 0.2071, 0.7265], ["O", 0.703, 0.6861, 0.2633], ["Ba", 0.7846, 0.3718, 0.5504], ["Ga", 0.3154, 0.9338, 0.1485], ["Ga", 0.0704, 0.9715, 0.1715], ["Ga", 0.6588, 0.168, 0.5961], ["O", 0.0676, 0.444, 0.3572], ["Ga", 0.7569, 0.1773, 0.914], ["O", 0.6659, 0.4225, 0.9628], ["O", 0.7703, 0.5153, 0.7355], ["Ga", 0.1435, 0.1566, 0.6324], ["Ga", 0.1226, 0.8918, 0.9201], ["Ba", 0.4019, 0.8199, 0.7449], ["O", 0.6589, 0.1741, 0.4401], ["Ga", 0.9315, 0.1804, 0.1034], ["O", 0.9576, 0.2849, 0.2042], ["O", 0.3559, 0.8303, 0.0413], ["O", 0.606, 0.8033, 0.6381], ["O", 0.4305, 0.4781, 0.9838], ["O", 0.0717, 0.6721, 0.247], ["O", 0.68, 0.4492, 0.3673], ["O", 0.264, 0.675, 0.6664], ["O", 0.6125, 0.0389, 0.6668], ["O", 0.6092, 0.1493, 0.8963], ["O", 0.2087, 0.0225, 0.2016], ["O", 0.5618, 0.922, 0.8863], ["O", 0.4369, 0.0139, 0.0891], ["O", 0.6066, 0.8473, 0.1168], ["O", 0.8588, 0.7812, 0.0991], ["Ga", 0.5157, 0.161, 0.4108], ["Ga", 0.4351, 0.9104, 0.3831], ["O", 0.2467, 0.5778, 0.8971], ["Ga", 0.0796, 0.4672, 0.7064], ["Ga", 0.9872, 0.5412, 0.0456], ["Ga", 0.1759, 0.6661, 0.801], ["O", 0.8412, 0.0763, 0.8574], ["O", 0.1898, 0.4685, 0.5826], ["Ga", 0.737, 0.5857, 0.3739], ["Ga", 0.7834, 0.4417, 0.8648], ["O", 0.5593, 0.4155, 0.171], ["O", 0.9842, 0.9342, 0.8966], ["O", 0.2018, 0.043, 0.5623], ["O", 0.8649, 0.5482, 0.1452], ["O", 0.2092, 0.3015, 0.2033], ["O", 0.0089, 0.2036, 0.9617], ["O", 0.8089, 0.1711, 0.6133], ["Ba", 0.2544, 0.1677, 0.3438], ["Ga", 0.3897, 0.5565, 0.8553], ["O", 0.1715, 0.04, 0.8984], ["O", 0.0375, 0.6737, 0.0124], ["Ga", 0.4233, 0.6416, 0.3632], ["O", 0.8245, 0.9343, 0.68], ["Ba", 0.7694, 0.3684, 0.178], ["O", 0.3851, 0.9173, 0.5321], ["Ga", 0.8693, 0.0745, 0.6985], ["Ba", 0.5173, 0.3215, 0.8331], ["Ga", 0.2136, 0.6116, 0.5407], ["Ba", 0.7926, 0.9238, 0.256], ["O", 0.6447, 0.6314, 0.0571], ["O", 0.3958, 0.044, 0.759], ["O", 0.7067, 0.9032, 0.4569], ["O", 0.5066, 0.7746, 0.3915], ["Ba", 0.4934, 0.1941, 0.1153], ["Ga", 0.0203, 0.076, 0.876], ["O", 0.4509, 0.6406, 0.2087], ["Ga", 0.692, 0.9275, 0.6127], ["Ga", 0.6267, 0.7769, 0.4821], ["O", 0.4131, 0.1589, 0.5287]]}, "run_times": ["r²SCAN and HSE06 on the channel's crystal in our DFT code (4 atoms): 11 s on 16 vCPUs (Intel Xeon).", "melt, quench and vibrations of the glass with PET-MAD, 6 runs (113 atoms): 2,467 to 2,678 s each on 4 vCPUs (AMD EPYC).", "r²SCAN relaxation of the glass in our DFT code, 6 runs (113 atoms): 236 to 598 s each on 16 vCPUs (AMD EPYC, Intel Xeon).", "levels of the glass in our DFT code, once with HSE06 and twice with dielectric-dependent PBE0, 6 runs (113 atoms): 511 to 1,018 s each on 16 vCPUs (AMD EPYC, Intel Xeon).", "melt and quench of the insulator on the channel with PET-MAD, 10 runs (297 atoms): 653 to 1,509 s each on 16 vCPUs (AMD EPYC).", "r²SCAN relaxation of the stack in our DFT code, 10 runs (387 atoms): 439 to 1,197 s each on 16 vCPUs (Intel Xeon)."]}